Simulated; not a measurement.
{"formula": "YN", "space_group": "P6_3/mmc", "property": "infrared spectrum", "method": {"name": "r²SCAN, from the harmonic vibrations at Γ and the Born charges", "program": "dft", "known_error": "In our tests of r²SCAN on 200 measured infrared and Raman lines of 41 crystals, half of the frequencies were within 1.6% and nine in ten within 7%, soft ones worst, but no intensity was compared with a measurement."}, "notes": ["Only a few kinds of bond are examined in naming a mode's motion, so it may also stretch others.", "The lines are at their harmonic, transverse frequencies. Stability away from Γ wasn't calculated. Intensities are areas, averaged over directions and for a mole of the formula as it's written. A relative one has the largest as 100, and is null where symmetry forbids the line. Brackets give the direction of the field that is absorbed. Only the main shares of the kinetic energy are given.", "The remaining notes are on the crystal's structure and ground state.", "The gap in r²SCAN is typically 20 to 30% too narrow, by our tests."], "caution": "Some of these results are doubtful; see the notes after them.", "values": {"infrared_active_lines": 2, "strongest_line_cm-1": 433, "its_intensity_km_per_mol": 1565, "total_intensity_km_per_mol": 2921, "highest_polar_longitudinal_frequency_cm-1": 619, "lines": [{"frequency_cm-1": 162, "symmetry": "A2u (∥ c)", "relative_intensity": 87, "raman_active": false, "kinetic_energy": "N 86%", "motion": "stretches Y–N"}, {"frequency_cm-1": 187, "symmetry": "E2g", "relative_intensity": null, "raman_active": true, "kinetic_energy": "Y 95%"}, {"frequency_cm-1": 234, "symmetry": "B1g", "relative_intensity": null, "raman_active": false, "kinetic_energy": "Y 94%"}, {"frequency_cm-1": 415, "symmetry": "B1g", "relative_intensity": null, "raman_active": false, "kinetic_energy": "N 94%"}, {"frequency_cm-1": 433, "symmetry": "E1u (⊥ c)", "relative_intensity": 100, "raman_active": false, "kinetic_energy": "N 86%", "motion": "stretches Y–N"}, {"frequency_cm-1": 438, "symmetry": "E2g", "relative_intensity": null, "raman_active": true, "kinetic_energy": "N 95%", "motion": "stretches Y–N"}]}, "structure": {"cell": {"a": 4.019, "c": 4.904}, "sites": [["Y", "2c", "1/3", "2/3", 0.25], ["N", "2d", "1/3", "2/3", 0.75]], "relaxed_in": "r²SCAN", "starting_structure": "a calculated one from the Materials Project"}, "ground_state": {"method": "r²SCAN", "program": "dft", "energy_above_hull_meV_per_atom": 105, "magnetic_order": "none"}, "notes_on_the_results": {"notes": ["By symmetry, the optical modes are 2E2g, seen in Raman spectra alone; A2u + E1u, seen in infrared spectra alone; and 2B1g, seen in neither.", "The second strongest line, at 162 cm⁻¹, is 87% as strong as the strongest, so a small error could make them change places.", "The Born charges, as means over directions and each element's atoms, are 3.45 for Y and −3.45 for N.", "The remaining notes are on the crystal's structure and ground state.", "The crystal lies 105 meV per atom above another structure of this formula, a measured one (COD 1538753) in space group Fm-3m."]}, "run_times": {"this_property": ["r²SCAN DFPT Γ-point phonons, permittivity and Born charges with their ground state (4 atoms, 448 k-points, further k-points of its own for the field's response): 26 s on 4 vCPUs (AMD EPYC)."]}}